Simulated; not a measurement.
{"formula": "Hf6PtAl2", "space_group": "P-62m", "property": "plasma frequency and Fermi velocity", "method": {"name": "r²SCAN", "program": "The DFT code and BoltzTraP2 26.3.1", "known_error": "In our tests on 28 metals, its plasma frequencies missed the measured ones by 13% in the median and were mostly too high, most of all in the magnets Fe and FeSn, at 1.7 and 2.6 times the measured."}, "notes": ["BoltzTraP2 interpolated the bands from 132 irreducible k-points. The sums over the Fermi surface are at 300 K, without spin–orbit coupling. The plasma frequency is Drude's, unscreened. All electrons are taken to have one mean free path λ, which isn't calculated. Correlations that make electrons heavier are left out."], "caution": "Some of these results are doubtful; see the notes after them.", "values": {"plasma_frequency_eV": 3.82, "rms_fermi_velocity_1e5_m_per_s": 4.07, "resistivity_times_mean_free_path_1e-16_ohm_m2": 14.7, "lowest_plasma_frequency_eV": 1.79, "highest_plasma_frequency_eV": 6.12, "resistivity_times_mean_free_path_along_best_axis_1e-16_ohm_m2": 6.13, "resistivity_times_mean_free_path_along_worst_axis_1e-16_ohm_m2": 48.5}, "structure": {"cell": {"a": 7.919, "c": 3.34}, "sites": [["Hf", "3f", 0.3988, 0, 0], ["Hf", "3g", 0.7331, 0, 0.5], ["Pt", "1a", 0, 0, 0], ["Al", "2d", "1/3", "2/3", 0.5]], "relaxed_in": "r²SCAN", "starting_structure": "a calculated one from the Materials Project"}, "ground_state": {"method": "r²SCAN", "program": "dft", "energy_above_hull_meV_per_atom": 0, "magnetic_order": "none"}, "notes_on_the_results": {"notes": ["The plasma frequency is 1.79 eV in the ab plane and 6.12 along c, with a root mean square of 3.82.", "The resistivity times λ is 48.5 × 10⁻¹⁶ Ω m² in the ab plane and 6.13 along c, with a harmonic mean of 14.7.", "Its free electrons move almost only along one direction. Such a metal often opens a gap by a Peierls distortion, which needs a larger cell or less symmetry than the relaxation allows."]}, "run_times": {"this_property": ["r²SCAN single point with band energies (9 atoms, 300 k-points, bands at 56 k-points): 35 s on 4 vCPUs (AMD EPYC).", "r²SCAN single point with band energies, 2 runs (9 atoms, 300 k-points): 13 s (bands at 132 k-points) and 28 s (bands at 320 k-points) on 16 vCPUs (AMD EPYC).", "BoltzTraP2, band interpolation and Boltzmann transport, 2 runs (9 atoms, 10 bands): 4 s (56 irreducible k-points) and 5 s (132 irreducible k-points) on 4 vCPUs (AMD EPYC).", "Together these used 14 vCPU-minutes."]}}